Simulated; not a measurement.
{"formula": "Ag3GeF7", "space_group": "Cm", "property": "Seebeck coefficient against doping and temperature", "of": {"carriers": "holes"}, "method": {"name": "Boltzmann equation at a constant relaxation time, on r²SCAN's bands with spin–orbit coupling", "program": "The DFT code and BoltzTraP2 26.3.1", "known_error": "In our only tests with gaps over 1 eV in r²SCAN, on three oxides and TiCoSb, whose gaps reach 2.2 eV, it fell short of all 14 measured coefficients, typically by a third."}, "notes": ["BoltzTraP2 interpolated the bands from 184 k-points that symmetry leaves distinct, and misses further points near the edges by about 1 meV.", "Each mass is that of one parabolic band with as many holes and the same conductivity or Seebeck coefficient. Those are of the holes alone, and count the undoped crystal's own among them.", "The values without an axis are for grains of all orientations side by side. In so low a symmetry the axes are the conductivity's principal ones, which are found anew at each doping and temperature.", "While one sign of carrier conducts, the coefficient depends on how the relaxation time changes with energy, and not on its length. The second set of values has scattering in proportion to the density of states, which in doped crystals missed measurements by more, nearly always falling short, and sometimes had the wrong sign.", "Doping only moves the Fermi level in the static crystal's bands, which is crude at 10²¹ per cm³. Phonon drag and polarons are left out, and whether the crystal can be so doped or so heated isn't calculated.", "The remaining notes are on the crystal's structure and ground state.", "r²SCAN puts Cu's and Ag's filled d levels too high, so such a compound's gap is typically 1 to 2 eV too narrow, and can close."], "caution": "Some of these results are doubtful; see the notes after them.", "structure": {"cell": {"a": 7.933, "b": 7.545, "c": 5.74, "beta": 116.8}, "sites": [["Ag", "2a", 0, 0, 0], ["Ag", "4b", 0.0199, 0.2334, 0.4023], ["Ge", "2a", 0.5078, 0, 0.9138], ["F", "2a", -0.0115, 0, 0.6073], ["F", "2a", 0.3855, 0, 0.1173], ["F", "2a", 0.6434, 0, 0.7306], ["F", "4b", 0.1632, 0.3291, 0.1262], ["F", "4b", 0.359, 0.1709, 0.7092]], "relaxed_in": "r²SCAN", "starting_structure": "a calculated one from the Alexandria database"}, "values": {"net_doping_per_cm3": [1e+18, 1e+19, 1e+20, 1e+21], "seebeck_coefficient_microvolt_per_K": {"300 K": [744, 545, 349, 161], "600 K": [795, 597, 399, 198], "900 K": [176, 604, 416, 214]}, "seebeck_coefficient_with_scattering_by_density_of_states_microvolt_per_K": {"300 K": [671, 473, 280, 122], "600 K": [764, 571, 373, 182], "900 K": [-734, 290, 400, 205]}, "seebeck_coefficient_by_axis_microvolt_per_K": {"best conducting": {"300 K": [759, 561, 364, 175], "600 K": [804, 606, 407, 206], "900 K": [486, 614, 420, 218]}, "second": {"300 K": [701, 503, 305, 107], "600 K": [746, 548, 349, 146], "900 K": [-346, 537, 376, 174]}, "third": {"300 K": [694, 495, 299, 116], "600 K": [773, 575, 377, 184], "900 K": [-470, 558, 418, 223]}}, "conductivity_over_relaxation_time_1e18_per_ohm_m_s": {"300 K": [0.0049, 0.049, 0.48, 4.4], "600 K": [0.0035, 0.035, 0.35, 3.3], "900 K": [0.0044, 0.027, 0.26, 2.5]}, "conductivity_over_relaxation_time_by_axis_1e18_per_ohm_m_s": {"best conducting": {"300 K": [0.011, 0.11, 1.1, 10], "600 K": [0.0087, 0.087, 0.87, 8.3], "900 K": [0.0087, 0.067, 0.67, 6.3]}, "second": {"300 K": [0.0026, 0.026, 0.25, 1.9], "600 K": [0.0013, 0.013, 0.12, 1.0], "900 K": [0.0025, 0.0078, 0.075, 0.64]}, "third": {"300 K": [0.0012, 0.012, 0.12, 0.85], "600 K": [0.00066, 0.0066, 0.065, 0.55], "900 K": [0.0021, 0.0049, 0.046, 0.42]}}, "undoped_seebeck_coefficient_microvolt_per_K": {"900 K": -616}, "undoped_seebeck_coefficient_with_scattering_by_density_of_states_microvolt_per_K": {"900 K": -656}, "undoped_seebeck_coefficient_by_axis_microvolt_per_K": {"best conducting": {"900 K": -510}, "second": {"900 K": -681}, "third": {"900 K": -675}}, "undoped_conductivity_over_relaxation_time_1e18_per_ohm_m_s": {"900 K": 0.0095}, "undoped_conductivity_over_relaxation_time_by_axis_1e18_per_ohm_m_s": {"best conducting": {"900 K": 0.01}, "second": {"900 K": 0.0093}, "third": {"900 K": 0.0086}}, "undoped_carriers_of_each_sign_per_cm3": {"900 K": 2e+17}, "fermi_level_below_the_valence_band_top_eV": {"300 K": [-0.16, -0.1, -0.04, 0.03], "600 K": [-0.38, -0.26, -0.14, -0.01], "900 K": [-0.61, -0.43, -0.25, -0.07]}, "conductivity_mass_in_electron_masses": {"300 K": [5.8, 5.8, 5.8, 6.4], "600 K": [8.0, 8.0, 8.0, 8.6], "900 K": [11, 11, 11, 12]}, "seebeck_mass_in_electron_masses": {"300 K": [6.9, 6.9, 7.0, 6.8], "600 K": [5.2, 5.2, 5.1, 4.7], "900 K": [4.0, 4.0, 3.9, 3.6]}, "highest_power_factor_over_relaxation_time_1e10_W_per_m_K2_s": {"300 K": 11, "600 K": 13, "900 K": 11}, "doping_at_that_power_factor_per_cm3": {"300 K": 9e+20, "600 K": 1e+21, "900 K": 1e+21}, "seebeck_coefficient_at_that_power_factor_microvolt_per_K": {"300 K": 170, "600 K": 198, "900 K": 214}, "gap_of_these_bands_eV": 1.18}, "ground_state": {"method": "r²SCAN", "program": "dft", "energy_above_hull_meV_per_atom": 26, "magnetic_order": "none"}, "notes_on_the_results": {"notes": ["The undoped crystal's own electrons and holes change the coefficient by 10 μV/K or more up to 10¹⁹ per cm³ at 900 K, and the second set's often at heavier doping and lower temperature too. Those values hang on the gap, and on giving electrons and holes the same relaxation time. r²SCAN usually makes a gap too narrow. HSE06 gives these bands a gap of 2.51 eV.", "The holes are so heavy that they may hop rather than move in bands, which the calculation assumes.", "The bands have a gap of 1.18 eV, against a gap of 1.23 eV without spin–orbit coupling.", "Within 0.3 eV of their top, the valence bands have maxima at the zone-boundary point k = (1, 0, −0.5) (one valley). Here k is in the reciprocal axes of the conventional cell. Valleys with a barrier of under 15 meV between them count as one.", "The undoped values hang on the gap, and the coefficient above all on the assumption that electrons and holes have the same relaxation time. At 300 and 600 K the gap is too wide for the sums to give them.", "The highest power factor is sought among the dopings of 10¹⁷ to 10²¹ per cm³ that give the coefficient the carriers' own sign, and leave the Fermi level within 0.5 eV of the gap. At 600 and 900 K it is still rising at one of those limits.", "The remaining notes are on the crystal's structure and ground state.", "The crystal's relaxation moved far from the starting structure."]}, "run_times": {"this_property": ["r²SCAN+SOC single point with band energies, 3 runs (11 atoms, 60 k-points): from 11 s (bands at 35 k-points) to 26 s (bands at 117 k-points) on 16 vCPUs (AMD EPYC), summing to 57 s.", "BoltzTraP2, band interpolation and Boltzmann transport (11 atoms, 16 bands, 184 irreducible k-points): 8 s on 4 vCPUs (AMD EPYC).", "BoltzTraP2, band interpolation and search for valleys (11 atoms, 16 bands, 184 irreducible k-points): 3 s on 4 vCPUs (AMD EPYC).", "Together these used 16 vCPU-minutes."]}}